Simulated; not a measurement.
{"formula": "FeRhIrGa", "space_group": "F-43m", "property": "relaxed structure and formation energy", "method": {"name": "r²SCAN", "program": "our DFT code", "known_error": "On magnetic metals in our tests, it missed measured formation enthalpies by 0.08 eV per atom and volumes by 2% on average. Its competing phases and elements may have used any of our builds. Put on one zero, their energies agreed within 0.13 meV per atom in nine of ten, but about one magnetic run in fifty ended in another state."}, "notes": ["A learned potential took the relaxation's first steps, and DFT finished it. No distortion of lower symmetry was looked for, except any that an order of spins or orbitals brings, so the crystal may be unstable against one.", "The values with spin–orbit coupling rest on a further run, with no atom moved and the spins started along c. All the others leave it out. In our tests on six compounds, our DFT code and VASP differed by 0.01 eV per atom on average in the coupling's effect on the formation energy.", "The hull is built from a list of measured and predicted phases of these elements, in the same method. Most of those were relaxed by a learned potential and then loosely by DFT, which in a few left the potential's cell as it was.", "In our tests the cohesive energies of 22 transition metals missed by 0.4 eV per atom on average, and a compound carries its elements' errors in proportion.", "The states at the Fermi level are averaged over about 0.1 eV.", "Our list of phases has no other structure of this formula, so none was compared.", "r²SCAN puts the magnetic metals Cr, Fe and Co too low in energy beside many of their compounds, so one that has been made can seem unstable, most of all where that element is among its competing phases. In our tests, the formation energies of CoSb, Co₂P, Zr₂Co, HfCo₂, FeGe, FeSi and Cr₃Si lay about 0.1 to 0.2 eV per atom above measured ones, but those of Pt's alloys with Cr or Fe (CrPt₃, FePt, FePt₃ and Fe₃Pt) lay about as far below.", "r²SCAN can give a metal moments that are too large, or that the real one lacks, and can choose the wrong order."], "values": {"formation_energy_eV_per_atom": -0.463, "energy_above_hull_meV_per_atom": 1, "cohesive_energy_eV_per_atom": 5.48, "band_gap_eV": 0.0, "states_at_fermi_level_per_eV_per_atom": 0.53, "unenhanced_sommerfeld_coefficient_mJ_per_K2_per_mol_of_atoms": 1.26, "density_g_per_cm3": 12.88, "volume_Å3_per_atom": 13.56, "magnetic_order": "ferromagnetic", "kind_of_order_is_decided_in_this_method": true, "net_moment_μB_per_formula_unit": 4.61, "formation_energy_with_spin_orbit_eV_per_atom": -0.452, "band_gap_with_spin_orbit_eV": 0.0, "states_at_fermi_level_with_spin_orbit_per_eV_per_atom": 0.52, "dimensions_of_bonding": 3, "is_polar": false, "nearest_neighbours_Å": {"Fe–Ir": 2.6, "Fe–Rh": 2.6, "Rh–Ga": 2.6}, "neighbours": {"Fe": "4 Rh at 2.60 Å, 4 Ir at 2.60 Å and 6 Ga at 3.00 Å", "Rh": "4 Fe at 2.60 Å, 4 Ga at 2.60 Å and 6 Ir at 3.00 Å", "Ir": "4 Fe at 2.60 Å, 4 Ga at 2.60 Å and 6 Rh at 3.00 Å", "Ga": "4 Rh at 2.60 Å, 4 Ir at 2.60 Å and 6 Fe at 3.00 Å"}, "lowest_mixture_of_other_formulas": [{"formula": "FeIr", "space_group": "Pm-3m", "share_of_atoms": 0.5, "formation_energy_eV_per_atom": -0.2, "structure_is_by_analogy": true}, {"formula": "RhGa", "space_group": "Pm-3m", "share_of_atoms": 0.5, "formation_energy_eV_per_atom": -0.727, "structure_is_from": "the Materials Project"}], "energy_above_that_mixture_meV_per_atom": 1}, "structure": {"cell": {"a": 6.009}, "sites": [["Fe", "4a", 0, 0, 0], ["Rh", "4c", 0.25, 0.25, 0.25], ["Ir", "4d", 0.75, 0.75, 0.75], ["Ga", "4b", 0.5, 0.5, 0.5]], "relaxed_in": "r²SCAN", "before_relaxation": {"source": "a calculated one from the Alexandria database", "space_group": "F-43m", "cell": {"a": 6.052}, "sites": [["Fe", "4a", 0, 0, 0], ["Rh", "4c", 0.25, 0.25, 0.25], ["Ir", "4d", 0.75, 0.75, 0.75], ["Ga", "4b", 0.5, 0.5, 0.5]]}}, "notes_on_the_results": {"notes": ["The formation energy is relative to ferromagnetic bcc Fe, fcc Rh, fcc Ir and α-Ga."]}, "run_times": {"relaxation_and_ground_state": ["The learned potential PET-OMat, first guess at the structure, which DFT may not use (4 atoms): 12 s on 4 vCPUs (AMD EPYC).", "Our DFT code, r²SCAN single point, 8 runs: from 6 s (4 atoms, 9×9×9 k-mesh, spin-polarised, light settings) to 31 s (8 atoms, 768 k-points, spin-polarised) on 4 vCPUs (AMD EPYC), summing to 1.7 min.", "Our DFT code, r²SCAN single point, 3 runs (16 atoms, spin-polarised): from 9 s to 16 s (both of those: 256 k-points, light settings) on 16 vCPUs (AMD EPYC), summing to 38 s.", "Our DFT code, r²SCAN relaxation (4 atoms, 9×9×9 k-mesh, spin-polarised, 4 steps): 12 s on 4 vCPUs (AMD EPYC).", "Our DFT code, r²SCAN relaxation, 3 runs (spin-polarised): from 11 s (4 atoms, 16×16×16 k-mesh, 4 steps) to 20 s (8 atoms, 768 k-points, 5 steps) on 16 vCPUs (AMD EPYC), summing to 50 s.", "Our DFT code, r²SCAN single point with band energies, 2 runs (4 atoms, 16×16×16 k-mesh, spin-polarised): 19 s (bands at 9 k-points) and 29 s (bands at 145 k-points) on 4 vCPUs (AMD EPYC).", "Our DFT code, r²SCAN single point with density of states (4 atoms, 14×14×14 k-mesh, spin-polarised): 22 s on 4 vCPUs (AMD EPYC).", "Our DFT code, r²SCAN+SOC single point with density of states (4 atoms, 14×14×14 k-mesh): 31 s on 16 vCPUs (AMD EPYC).", "Together these used 45 vCPU-minutes."]}}